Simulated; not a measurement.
{"formula": "Ba3PoO6", "space_group": "P2_1/c", "property": "refractive index and optical absorption", "method": {"name": "r²SCAN by independent particles, moved to HSE06's gap, without excitons, local fields, phonons or spin–orbit coupling", "program": "dft", "known_error": "In our tests on 54 crystals with direct gaps over 1.2 eV, it missed the refractive index measured below the gap by 3% on average, while Abbe numbers were about a quarter too high, and absorption near the edge was often only half the measured."}, "notes": ["If p, d or f levels of Po form a band edge, spin–orbit coupling mixes them, which can brighten a weak or forbidden transition, though not one that parity forbids.", "The onsets share the error of HSE06's gap. In our tests on 150 semiconductors to which it gave 1 to 4 eV, HSE06 missed the measured gap by 0.3 eV on average, and was up to about 1 eV too narrow in ionic ones.", "The remaining notes are on the crystal's structure and ground state.", "Nearly all the compounds of Po from which the hull is built are copies of like elements' compounds, so a missing competing phase is likelier than usual."], "caution": "The crystal's structure or ground state is in some doubt; see the notes after the results.", "values": {"refractive_index_at_long_wavelengths": 1.96, "electronic_permittivity": 3.86, "refractive_index_at_589_nm": 2.02, "refractive_index_at_589_nm_by_polarisation": {"perpendicular to the ab plane": 2.0, "along b": 2.02, "along a": 2.03}, "birefringence_at_long_wavelengths": 0.021, "birefringence_at_589_nm": 0.023, "abbe_number": 23, "onset_of_direct_absorption_at_1_per_μm_eV": 3.69, "onset_above_band_gap_eV": 0.38, "onset_of_direct_absorption_at_10_per_μm_eV": 4.14, "direct_absorption_at_589_nm_per_μm": 0, "efficiency_of_an_ideal_solar_cell_0.5_μm_thick_by_direct_absorption_percent": 0.5}, "structure": {"cell": {"a": 6.291, "b": 6.415, "c": 10.896, "beta": 124.69}, "sites": [["Ba", "2a", 0, 0, 0], ["Ba", "4e", 0.2604, 0.0377, 0.7491], ["Po", "2d", 0.5, 0, 0.5], ["O", "4e", 0.1888, 0.0396, 0.2824], ["O", "4e", 0.2831, 0.684, 0.0432], ["O", "4e", 0.3825, 0.2413, 0.0591]], "relaxed_in": "r²SCAN", "starting_structure": "a guess, made by putting other elements into another crystal's structure, with its cell estimated from like compounds, by learned potentials and a fit to DFT's volumes"}, "ground_state": {"method": "r²SCAN", "program": "dft", "energy_above_hull_meV_per_atom": 0, "magnetic_order": "none"}, "notes_on_the_results": {"notes": ["Every transition is moved up by 1.08 eV, which makes the least direct gap 3.47 eV, as in HSE06. The band gap in HSE06 is 3.31 eV, and without phonons nothing is absorbed between the two.", "The transition across r²SCAN's least direct gap, at Γ, is forbidden or nearly so: its Kane energy 2|p|²/m is under 0.01 eV. The first transition at that point whose mean Kane energy is 1 eV or more lies 0.75 eV higher.", "The polarisations' onsets lie close together: their spread, from where one reaches 1 per μm to where all do, is 0.03 eV.", "Up to 10 eV, the mean ε₂, smoothed by 0.1 eV, has peaks of 3.9 at 4.6 eV and 7.4 at 7.9 eV.", "The remaining notes are on the crystal's structure and ground state.", "An estimate puts this formula's other structure higher. It rests on a stored DFT result in the DFT code's r²SCAN+rVV10, shifted by a fit to the scale of the DFT code's r²SCAN. Only the shift depends on a structure that a learned potential relaxed.", "Spin–orbit coupling narrows the gap in r²SCAN little, if at all. In our tests on such compounds of Pb, Bi or Po, that gap was typically 20 to 30% narrower than HSE06's, which may itself be too wide."]}, "run_times": {"this_property": ["HSE06 single point with band energies (20 atoms, 36 k-points, bands at 10 k-points): 43 s on 16 vCPUs (Intel Xeon).", "r²SCAN single point with independent-particle optics, 2 runs (20 atoms, 60 k-points): 73 s (1 k-point for the optics, 61 empty bands) and 26 min (102 empty bands, k·p interpolation between the k-points) on 4 vCPUs (Intel Xeon).", "Together these used 2.0 vCPU-hours."]}}